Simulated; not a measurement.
{"property": "capture of carriers at a defect's level", "host": "Hf₀.₅Zr₀.₅O₂ in hafnia's polar orthorhombic form, with Hf and Zr in alternate (001) planes", "formula": "HfZrO4", "space_group": "Pc", "defect": "an interstitial N", "symbol": "N_i", "level": "(-2/-3)", "series": ["Capture at the levels of N_i in Hf₀.₅Zr₀.₅O₂ in hafnia's polar orthorhombic form, with Hf and Zr in alternate (001) planes", "Capture at the (-2/-3) level of N_i in Hf₀.₅Zr₀.₅O₂ in hafnia's polar orthorhombic form, with Hf and Zr in alternate (001) planes, alone and with a neighbouring defect", "Capture at the (-2/-3) level of interstitials in Hf₀.₅Zr₀.₅O₂ in hafnia's polar orthorhombic form, with Hf and Zr in alternate (001) planes", "Capture at the (-2/-3) level of interstitial N, in several hosts"], "method": "Every value is calculated by DFT, and not measured, in our plane-wave PAW DFT code. Each is under its method's name: the screened hybrid HSE06; DD-r²SCAN, which is r²SCAN with a share of 1/ε∞ = 0.205 of unscreened exact exchange; the middle-range hybrid HISS; or plain r²SCAN, whose gap is too narrow. The cell has 144 sites, on r²SCAN's lattice, with one mean-value k-point and smooth cutoffs centred on 510 eV (HSE06 and HISS) and 540 eV (DD-r²SCAN and r²SCAN). Each charge's start came from a search of many sites, shapes and spins in r²SCAN and HSE06. HSE06 relaxed those starts. To find two states that a downhill path joins, one charge's structure is then given the other charge and relaxed. Each method relaxed both states at those spins, and followed each along the line through the minima, with closed shells kept unpolarised. Lower electronic states were searched for at both minima's structures, and not at the other points. The points take a looser SCF tolerance than the default, which moved a test's energy by under 0.2 meV. Where the carrier leaves its orbital on the defect, the difference of the two curves is extended as a straight line. Levels have Kumagai and Oba's correction (Phys. Rev. B 89, 195205), and count from that method's own band edges. The ions beyond the cell are added, as a second vibration that a point charge displaces, to the relaxation energies, Huang–Rhys factors, light, barriers and cross-sections. Cross-sections follow Alkauskas, Yan and Van de Walle (Phys. Rev. B 90, 075202), on each method's anharmonic curves. All take HSE06's electron–phonon coupling with the bands within 26 meV of the edge, uncorrected for the cell's charge, and a point charge's Sommerfeld factor at HSE06's harmonic mean mass. That analysis is by our own code. There is no spin–orbit coupling, dispersion term, vibrational entropy or narrowing of the gap by vibrations.", "lab_check": {"result": "This kind missed most of the marks that were set before it was compared with measurements. Only its levels passed. The figures are HSE06's, mostly for Si, Ge and GaN, and no gate oxide or silicon nitride was checked.", "levels": "Passed in HSE06 and DD-r²SCAN, and missed in the other two. 55 of 57 were found, and missed by 0.13 eV on average (10% of the gap), and by up to 0.67. DD-r²SCAN's missed by 0.13, HISS's by 0.18 and r²SCAN's by 0.28. Differences within a host missed by 0.14 eV, which is 90% of their mean size, though those over 0.2 eV had the right sign in 93% of pairs. The only three in oxides (Ga₂O₃ and ZnO) were all about 0.4 eV too shallow (34 to 71% of their depth). HSE06's gaps of GaN and AlN are 8% too narrow, and the other hybrids' 5 to 16% too wide. Oxides' gaps may be further off.", "relaxation_energies": "Missed. 20 were too large by 0.17 eV on average (53% of the measured mean), as an offset and not a factor, and the other hybrids' were larger still. In GaN about 0.07 eV of that comes from how the measured ones are defined. Changes within a host were good to 28%, and those over 0.1 eV had the right sign in 96% of pairs. Ten phonon energies were 37% too low, largely as they leave out the ions beyond the cell.", "light": "Missed. All 16 energies were too low, by 0.45 eV on average (17%; DD-r²SCAN's missed by 12% and HISS's by 11%) and by up to 1.3 in ZnO, though changes over 0.2 eV within a host all had the right sign. Ten widths in GaN were within 11% on average, but their order was unreliable.", "cross_sections": "Missed badly. 30 of 44 got a value. The 16 that release under three times their relaxation energy were off by a median factor of 10, and by up to 10⁵. The other 14 were off by a median factor of about 6,000, and by up to 10¹⁰ or more, nearly all too low, as were all 7 at attractive centres.", "barriers": "Missed. The cross-sections' own had a value for only 11, which missed by 0.02 eV on average, or as much as their size. Of the 16 classical barriers on the curves, 8 were under 0.1 eV, and the rest were 0.12 to 2.3 eV. So a high barrier or a small cross-section here doesn't show that the real capture is slow."}, "known_error": "A random sample, of 69 levels of 25 defects, was repeated in HSE06 in a cell about twice as large, at one k-point. In gaps over 2 eV the levels moved by 0.3% of the gap on average, the relaxation energies by 1.5% of their mean and the barriers by 5% of theirs. In narrower gaps those were 1.3%, 7% and 27%, the last mostly in a few cases. Cross-sections typically moved under twofold, but at worst by over 10⁵ (in Ge). By the later, fuller set of those repeats, about one in nine distances between the minima, and one in seven Huang–Rhys factors, moved by 10% or more. Searching 26 crossings in all coordinates changed their barriers by about 20% of their mean, and lowered 5 by over 0.1 eV. In a small cell, VASP's HSE06 repeated 172 sums of the two relaxation energies to 0.3% of their mean in the wider gaps, and to 0.5% in the narrower. In one more it ended in another electronic state, and was 55% higher. A barrier that rests on an extended curve is rough. Searching 47 defects again, with three times the random moves, found a state that was over 0.1 eV lower at 5 of their 154 stable charges (3%), all in oxides.", "definitions": "Q is the mass-weighted distance along the straight line from the higher charge's minimum (x = 0) to the lower's (x = 1). A charge's relaxation energy is its energy at the other's structure above its own minimum. Its phonon energy is from the cell's curvature along Q about that minimum, and its Huang–Rhys factor counts the phonons in its relaxation. A barrier on the curves is the least classical energy at which the two states meet, with the carrier at its band's edge. Tunnelling or a crossing off the line can make a real activation energy far lower, and a repulsive centre's field adds to it. Marcus's is (released − λ)²/4λ, for the mean relaxation energy λ, where the two are within twofold. A capture is inverted if it releases more than the final charge's relaxation energy. Light's energies are vertical ones, between the level and that band's edge. They're given where they lie in the gap and both charges keep the carrier on the defect, and don't show that it glows. A width is at half height, for a Gaussian. It takes one vibration along the line for all those in the cell, and so is narrower than they would give wherever soft and stiff ones both take part. A cross-section is for direct capture by many phonons alone, into one final structure, and is the coefficient over √(3kT/m), with the density-of-states mass. It leaves out capture through excited or hydrogen-like states, other vibrations, Auger capture and light, so a real one can be far larger. The carrier is taken to be in its band, though many oxides trap holes by themselves. A host's atom between the sites, with an empty site beside it, has sometimes just swung aside by about 1 Å, with its bonds whole. A small v is a vacancy.", "notes_with_values_in_HSE06_unless_they_name_another_method": ["In this host HSE06 traps a hole with no defect, about 0.35 eV from its band's edge. So a defect binds one only by as much as its level is deeper than that.", "Some of these results are doubtful; see the notes after them."], "band_gap_eV": {"HSE06": 5.62, "DD-r²SCAN": 6.33, "HISS": 6.49, "r²SCAN": 4.47}, "level_above_valence_band_eV": {"HSE06": 2.76, "DD-r²SCAN": 3.18, "HISS": 3.4, "r²SCAN": 2.06}, "distance_between_the_minima_u½Å": {"HSE06": 3.51, "DD-r²SCAN": 3.61, "HISS": 3.65, "r²SCAN": 3.4}, "longest_move_of_an_atom_Å": {"HSE06": 0.17, "DD-r²SCAN": 0.18, "HISS": 0.18, "r²SCAN": 0.17}, "part_of_each_relaxation_energy_from_ions_beyond_the_cell_eV": 0.29, "states": [{"charge": -2, "net_spin_μB": 1, "structure_in_HSE06": "One O lies between the sites, with 1 N at 2.04 Å, 3 Zr at 2.12 to 2.74 Å, 1 Hf at 2.15 Å and 6 O at 2.41 to 2.69 Å. One N lies 0.72 Å from a 3-fold site of O, with 4 O at 2.04 to 2.55 Å, 2 Zr at 2.10 to 2.26 Å and 2 Hf at 2.11 to 2.46 Å. Those two atoms are 2.04 Å apart.", "relaxation_energy_eV": {"HSE06": 1.48, "DD-r²SCAN": 1.52, "HISS": 1.61, "r²SCAN": 1.33}, "phonon_energy_meV": {"HSE06": 29, "DD-r²SCAN": 29, "HISS": 29, "r²SCAN": 29}, "Huang_Rhys_factor": {"HSE06": 44.0, "DD-r²SCAN": 46.0, "HISS": 48.0, "r²SCAN": 40.0}}, {"charge": -3, "net_spin_μB": 0, "structure_in_HSE06": "One O lies between the sites, with 1 Hf at 2.07 Å, 3 Zr at 2.10 to 2.68 Å, 1 N at 2.31 Å and 5 O at 2.37 to 2.67 Å. One N lies 0.86 Å from a 3-fold site of O, with 2 Hf at 2.07 to 2.14 Å, 2 Zr at 2.10 to 2.23 Å and 4 O at 2.31 to 2.55 Å. Those two atoms are 2.31 Å apart.", "relaxation_energy_eV": {"HSE06": 1.67, "DD-r²SCAN": 1.7, "HISS": 1.78, "r²SCAN": 1.54}, "phonon_energy_meV": {"HSE06": 32, "DD-r²SCAN": 32, "HISS": 33, "r²SCAN": 32}, "Huang_Rhys_factor": {"HSE06": 46.0, "DD-r²SCAN": 47.0, "HISS": 49.0, "r²SCAN": 42.0}}], "electron_capture": {"reaction": "N_i(-2) + e⁻ → N_i(-3)", "centre": "repulsive", "energy_released_eV": {"HSE06": 2.86, "DD-r²SCAN": 3.15, "HISS": 3.1, "r²SCAN": 2.4}, "Marcus's_barrier_eV": {"HSE06": 0.26, "DD-r²SCAN": 0.37, "HISS": 0.29, "r²SCAN": 0.16}, "emitted_light_eV": {"HSE06": 1.19, "DD-r²SCAN": 1.45, "HISS": 1.32, "r²SCAN": 0.86}, "its_width_at_0_K_eV": {"HSE06": 0.6, "DD-r²SCAN": 0.6, "HISS": 0.61, "r²SCAN": 0.57}, "absorbed_light_that_frees_the_carrier_eV": {"HSE06": 4.33, "DD-r²SCAN": 4.67, "HISS": 4.71, "r²SCAN": 3.73}, "direct_multiphonon_cross_section_at_300_K_cm²": {"HSE06": 1.1e-21, "DD-r²SCAN": 7.5e-23, "HISS": 4.3e-22, "r²SCAN": 1.4e-20}, "its_range_among_the_hybrids_in_decades": 1.2, "in_HSE06": {"coupling_eV_per_u½Å": 0.006, "coupling_taken_at": "N_i(-3)", "Sommerfeld_factor_at_300_K": 0.0004, "coefficient_at_300_K_cm³_per_s": 1e-14, "cross_section_cm²": {"150 K": 1.8e-23, "450 K": 1.3e-20}, "its_activation_energy_near_300_K_eV": 0.16}}, "hole_capture": {"reaction": "N_i(-3) + h⁺ → N_i(-2)", "centre": "attractive", "energy_released_eV": {"HSE06": 2.76, "DD-r²SCAN": 3.18, "HISS": 3.4, "r²SCAN": 2.06}, "barrier_rests_on_an_extended_curve_in": "HSE06, DD-r²SCAN and HISS", "Marcus's_barrier_eV": {"HSE06": 0.22, "DD-r²SCAN": 0.39, "HISS": 0.43, "r²SCAN": 0.07}, "emitted_light_eV": {"HSE06": 1.28, "DD-r²SCAN": 1.66, "HISS": 1.79, "r²SCAN": 0.74}, "its_width_at_0_K_eV": {"HSE06": 0.54, "DD-r²SCAN": 0.54, "HISS": 0.56, "r²SCAN": 0.5}, "absorbed_light_that_frees_the_carrier_eV": {"HSE06": 4.43, "DD-r²SCAN": 4.88, "HISS": 5.17, "r²SCAN": 3.6}, "doubts_on_the_cross_section": "An attractive centre often captures much faster through its hydrogen-like states.", "direct_multiphonon_cross_section_at_300_K_cm²": {"HSE06": 7.9e-20, "DD-r²SCAN": 3.5e-22, "HISS": 1.4e-22, "r²SCAN": 2.5e-17}, "its_range_among_the_hybrids_in_decades": 2.8, "in_HSE06": {"coupling_eV_per_u½Å": 0.0011, "coupling_taken_at": "N_i(-2)", "Sommerfeld_factor_at_300_K": 27.0, "coefficient_at_300_K_cm³_per_s": 5.9e-13, "cross_section_cm²": {"150 K": 3.2e-20, "450 K": 2.6e-19}, "its_activation_energy_near_300_K_eV": 0.06}}, "agreement_between_methods": {"the_level_lies": {"in the gap's lower half": "HSE06 and r²SCAN", "in the gap's upper half": "DD-r²SCAN and HISS"}, "the_lower_barrier_on_the_curves_is": {"the electron's": "HSE06, DD-r²SCAN and HISS", "neither, within 0.05 eV or both too high": "r²SCAN"}, "the_electron's_capture_is": {"inverted": "HSE06, DD-r²SCAN, HISS and r²SCAN"}, "the_hole's_capture_is": {"inverted": "HSE06, DD-r²SCAN, HISS and r²SCAN"}, "range_of_λ_among_the_hybrids_as_percent_of_its_mean": 7}, "atoms_in_HSE06": {"orbital_that_takes_the_carrier": "By Löwdin's projections at x = 0.5 and one k-point, which can make like atoms differ, it has 50% on N1 (mostly p), 16% on O1 (mostly p) and 8% on Hf3 (mostly d), and 1% on the half of the atoms that is furthest from the defect.", "bonds_and_near_distances_that_change_most_Å_from_-2_to_-3": ["Hf3–N1 2.462 → 2.136", "N1–O1 2.04 → 2.31", "Hf3–O11 2.218 → 2.446", "Zr1–O8 2.611 → 2.732", "O10–Hf1 2.285 → 2.401", "O9–Zr2 2.490 → 2.605", "Zr3–O4 3.068 → 2.953"], "columns": "atom | place at x = 0, in Å from the defect's middle | move to x = 1, in Å | moments at x = 0 and 1, in μB | Bader charges likewise", "nearest_atoms": ["N1 | 0.37 -0.49 -0.81 | 0.13 -0.08 -0.06 | 0.55 0.00 | -1.32 -1.69", "O1 | -0.37 0.49 0.81 | -0.05 0.06 0.11 | 0.20 0.00 | -1.21 -1.31", "Zr1 | -0.77 -1.61 0.55 | 0.03 0.09 -0.02 | 0.01 0.00 | 2.67 2.65", "Hf1 | -0.42 0.90 -2.20 | 0.06 -0.08 0.04 | 0.02 0.00 | 2.73 2.71", "Zr2 | 1.69 0.82 0.47 | -0.08 -0.02 0.02 | 0.02 0.00 | 2.68 2.65", "Hf2 | -0.42 0.90 2.92 | -0.01 0.01 0.04 | 0.03 0.00 | 2.77 2.75", "O2 | 0.69 2.43 1.75 | 0.00 0.03 0.01 | 0.00 0.00 | -1.38 -1.37", "O3 | -1.33 -0.91 2.54 | 0.02 -0.01 0.05 | 0.00 0.00 | -1.36 -1.36", "O4 | 1.30 -0.15 -3.06 | -0.03 -0.03 -0.12 | 0.04 0.00 | -1.35 -1.36", "O5 | -2.11 1.98 1.72 | -0.05 0.05 -0.01 | 0.01 0.00 | -1.37 -1.36", "Hf3 | 2.15 -1.71 -2.02 | -0.09 0.09 0.10 | 0.06 0.00 | 2.77 2.73", "O6 | 1.42 -0.06 2.42 | 0.00 0.00 0.03 | 0.00 0.00 | -1.37 -1.38", "O7 | 2.83 -0.77 -0.24 | 0.03 0.03 0.07 | 0.00 0.00 | -1.37 -1.36", "O8 | 0.94 -2.97 -0.88 | 0.04 -0.10 -0.04 | 0.02 0.00 | -1.35 -1.34", "O9 | 3.46 1.92 -0.89 | 0.02 0.02 -0.02 | 0.00 0.00 | -1.38 -1.38", "Zr3 | -0.76 -1.77 -4.66 | 0.02 0.01 0.00 | 0.00 0.00 | 2.73 2.73", "O10 | -2.05 1.93 -3.42 | -0.01 0.01 -0.01 | 0.00 0.00 | -1.39 -1.39", "O11 | 3.20 -3.12 -3.36 | 0.04 -0.05 -0.02 | 0.01 0.00 | -1.39 -1.40"]}, "curves_in_HSE06": {"columns": "x | Q in u½Å | the cell's energy in eV above its own minimum, of N_i(-2) | of N_i(-3). Brackets mark a point that the curve leaves out, as one charge's electrons are changing their state there or before it, and a dash one that wasn't obtained.", "points": ["-1.36 | -4.78 | 2.547 | –", "-1.01 | -3.55 | 1.407 | (4.914)", "-0.68 | -2.37 | 0.612 | 3.671", "-0.34 | -1.18 | 0.148 | 2.413", "0.00 | 0.00 | 0.000 | 1.382", "0.25 | 0.88 | 0.078 | 0.793", "0.50 | 1.75 | 0.305 | 0.361", "0.75 | 2.63 | 0.678 | 0.093", "1.00 | 3.51 | 1.189 | 0.000", "1.31 | 4.60 | 1.994 | 0.156", "1.60 | 5.62 | (2.878) | 0.624", "1.88 | 6.60 | – | 1.432", "2.15 | 7.54 | – | 2.642"]}, "host_crystal": {"primitive_cell_Å": ["0.0000 5.0511 0.0000", "-0.0077 0.0000 5.0781", "5.2654 0.0000 -0.0080"], "supercell_matrix": [[-2, 1, -1], [1, -2, -1], [-1, -2, 1]], "nearest_image_Å": 12.5, "means_over_directions_in_r²SCAN": {"optical_permittivity": 4.88, "static_permittivity": 23.6, "mean_longitudinal_optical_phonon_meV": 83}, "masses_of_one_band_and_valley_in_HSE06": {"electron": {"density_of_states": 1.8, "harmonic_mean": 1.8}, "hole": {"density_of_states": 2.5, "harmonic_mean": 1.7}}}, "notes_on_the_results": {"notes_with_values_in_HSE06_unless_they_name_another_method": ["N_i(-2) is never the lowest charge (a negative U), by at least 0.73 eV: -1 and -3 are equal at 3.49 eV from the valence band's edge.", "The search for starts, in HSE06 or r²SCAN, met a state a little under its own lowest N_i(-3), at this charge or another, in which the host had rearranged further or another defect had formed. That state wasn't taken as a start."]}, "run_times": ["HSE06 relaxation and search for lower electronic states in our DFT code, 3 runs (145 atoms): 29 to 40 s each on one H100.", "HSE06 in our DFT code: both charges' relaxations, the points of both curves, and the searches for lower electronic states (145 atoms): 207 s on one H100.", "HSE06 relaxation of the perfect supercell, and band edges in the primitive cell, in our DFT code (144 atoms): 24 s on one H200.", "HSE06 electron–phonon couplings with the band edges in our DFT code (145 atoms): 142 s on one H100.", "DD-r²SCAN in our DFT code: both charges' relaxations, the points of both curves, and the searches for lower electronic states (145 atoms): 251 s on one H100.", "DD-r²SCAN relaxation of the perfect supercell, and band edges in the primitive cell, in our DFT code (144 atoms): 24 s on one H200.", "HISS in our DFT code: both charges' relaxations, the points of both curves, and the searches for lower electronic states (145 atoms): 270 s on one H100.", "HISS relaxation of the perfect supercell, and band edges in the primitive cell, in our DFT code (144 atoms): 34 s on one H200.", "r²SCAN in our DFT code: both charges' relaxations, the points of both curves, and the searches for lower electronic states (145 atoms): 921 s on 32 vCPUs (AMD EPYC 9755).", "r²SCAN relaxation of the perfect supercell, and band edges in the primitive cell, in our DFT code (144 atoms): 17 s on 32 vCPUs (AMD EPYC)."]}